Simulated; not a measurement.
{"formula": "CuAlGeSe4", "space_group": "I-4", "property": "effective masses", "method": {"name": "r²SCAN without spin–orbit coupling or phonons, as the bare bands' conductivity masses, averaged over each edge's carriers at 300 K", "program": "The DFT code and BoltzTraP2 26.3.1", "known_error": "In our tests against HSE06 with spin–orbit coupling, r²SCAN's mean masses were 8% off for the electrons of 12 semiconductors and 13% off for the holes of nine, which were mostly too light."}, "notes": ["A carrier's mass is the harmonic mean over directions.", "The distance to the next band is the least at one k-point, among the states within 0.1 eV of the edge.", "Spin–orbit coupling splits a degenerate valence top, and can make the holes' density-of-states mass lighter.", "Coordinates of k are in the reciprocal axes of the conventional cell.", "The remaining notes are on the crystal's structure and ground state.", "r²SCAN puts Cu's and Ag's filled d levels too high, so such a compound's gap is typically 0.6 to 1.1 eV too narrow, and can close."], "values": {"electron_mass_mₑ": 0.4, "electron_masses_by_direction_mₑ": {"in the ab plane": 0.41, "along c": 0.38}, "electron_density_of_states_mass_mₑ": 0.72, "effective_density_of_conduction_states_at_300_K_per_cm3": 1.5e+19, "conduction_bottom_at": "zone-boundary point k = (0.5, 0.5, 0)", "distance_to_the_next_conduction_band_eV": 1.07, "hole_mass_mₑ": 0.93, "hole_masses_by_direction_mₑ": {"in the ab plane": 0.83, "along c": 1.2}, "hole_density_of_states_mass_mₑ": 2.8, "effective_density_of_valence_states_at_300_K_per_cm3": 1.2e+20, "valence_top_at": "Γ", "distance_to_the_next_valence_band_eV": 0.0}, "structure": {"cell": {"a": 5.526, "c": 10.735}, "sites": [["Cu", "2a", 0, 0, 0], ["Al", "2c", 0, 0.5, 0.25], ["Ge", "2b", 0, 0, 0.5], ["Se", "8g", 0.2359, 0.2582, 0.6312]], "relaxed_in": "r²SCAN", "starting_structure": "a calculated one from the Materials Project"}, "ground_state": {"method": "r²SCAN", "program": "dft", "energy_above_hull_meV_per_atom": 0, "magnetic_order": "none"}, "notes_on_the_results": {"notes": ["Two bands meet at the valence top."]}, "run_times": {"this_property": ["r²SCAN single point with band energies, 2 runs (7 atoms, 4×4×4 k-mesh): 14 s (bands at 67 k-points) and 16 s (bands at 95 k-points) on 4 vCPUs (AMD EPYC).", "r²SCAN single point with band energies, 4 runs (7 atoms, 4×4×4 k-mesh): from 9 s (bands at 320 k-points) to 17 s (bands at 295 k-points) on 16 vCPUs (AMD EPYC), summing to 49 s.", "BoltzTraP2, band interpolation and Boltzmann transport (7 atoms, 4 bands, 690 irreducible k-points): 40 s on 4 vCPUs (AMD EPYC).", "Together these used 18 vCPU-minutes."]}}